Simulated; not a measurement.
{"formula": "GeAsS", "space_group": "Pnna", "property": "lattice thermal conductivity", "of": {"temperature_K": 300}, "method": {"name": "the phonons' Boltzmann equation with three-phonon, four-phonon and isotope scattering, and wave-like tunnelling between branches, on forces from r²SCAN+rVV10", "program": "The DFT code, phono3py 4.13 and FourPhonon 1.3, with our own scripts for the force constants", "known_error": "In our test of r²SCAN+rVV10 near 300 K on 14 crystals of layers or chains, and none of molecules, it was typically a factor of 1.4 from the measured value, and mostly too high."}, "notes": ["The crystal is taken as perfectly ordered, and any mixing of its elements on one kind of site, as in a solid solution, would usually lower the conductivity, and greatly if their masses differ widely.", "The conductivity is a mean over directions, for the perfect lattice as it is at 0 K, whether or not that survives to this temperature.", "The force constants were fitted to the forces in 58 randomly displaced supercells, with Born charges found by perturbation theory with r²SCAN.", "Across weak bonds the value is the least sure: in three layered crystals, other random supercells moved it by 11 to 24%, and the ratio of the best direction to the worst by up to 37%.", "The strongest bonds set the cubic forces' share, which says little of a loosely held atom.", "The carriers' medians are weighted by the heat that each mode carries, and that of the free path needn't be the product of the other two. These medians follow whichever modes still carry the heat, so more scattering can raise them.", "The carriers' speed along a direction is only its part that way, and the figures that name no direction are of the mean.", "Branches are counted from the lowest at each wavevector.", "The phonons' mesh has 275 wavevectors, and a listed mode's share of the heat is that of all its equivalent wavevectors together. The modes nearest Γ also stand for the longer waves that the mesh misses, so their shares, and those of the lowest frequencies, depend on the mesh.", "Tunnelling between branches is in the conductivity, and is left out of the shares of the heat and of the medians.", "The grains' walls are taken to scatter every phonon. The values by axis within one grain have the bulk crystal's tunnelling.", "An element's sites are numbered in the order in which the structure lists them.", "Wavevectors q are in the reciprocal axes of the conventional cell.", "The remaining notes are on the crystal's structure and ground state.", "The gap in r²SCAN+rVV10 is typically 20 to 30% too narrow, by our tests."], "values": {"conductivity_W_per_m_K": 5.5, "conductivity_by_axis_W_per_m_K": {"a": 7.5, "b": 8.0, "c": 0.98}, "isotopically_pure_conductivity_W_per_m_K": 5.6, "conductivity_in_100_nm_grains_W_per_m_K": 2.9, "conductivity_by_axis_within_one_100_nm_grain_W_per_m_K": {"a": 4.0, "b": 4.2, "c": 0.51}, "frequency_below_which_heat_is_carried_in_100_nm_grains_cm-1": {"50%": 49, "90%": 127}, "percent_of_heat_by_the_lowest_three_branches_in_100_nm_grains": 36, "lattice_thermal_diffusivity_mm2_per_s": 3.5, "isochoric_heat_capacity_MJ_per_m3_K": 1.56, "heat_carriers": {"median_free_path_nm": 70, "median_speed_km_per_s": 2.1, "median_lifetime_ps": 33, "percent_of_heat_capacity_that_carries_half_the_heat": 1.0}, "heat_carriers_along_the_best_direction": {"median_speed_km_per_s": 2.0, "median_lifetime_ps": 31, "percent_of_heat_capacity_that_carries_half_the_heat": 0.56}, "heat_carriers_along_the_worst_direction": {"median_speed_km_per_s": 1.3, "median_lifetime_ps": 65, "percent_of_heat_capacity_that_carries_half_the_heat": 0.13}, "frequency_below_which_heat_is_carried_cm-1": {"50%": 37, "90%": 87}, "percent_of_heat_by_frequency_cm-1": {"0 to 20": 8, "20 to 40": 47, "40 to 60": 25, "60 to 80": 7, "80 to 100": 4, "100 to 120": 2, "120 to 140": 1, "over 140": 4}, "percent_of_heat_by_branch": {"1": 10, "2": 23, "3": 23, "4": 6, "5": 5, "6": 6, "7 to 72": 28}, "modes_that_carry_the_most_heat": [{"branch": 3, "at": "q = (0, 1/5, 0)", "equivalent_wavevectors": 2, "frequency_cm-1": 28, "speed_km_per_s": 4.1, "lifetime_ps": 130, "percent_of_heat": 4.3}, {"branch": 3, "at": "q = (1/11, 0, 0)", "equivalent_wavevectors": 2, "frequency_cm-1": 26, "speed_km_per_s": 4.1, "lifetime_ps": 140, "percent_of_heat": 4.2}, {"branch": 3, "at": "q = (0, 1/5, 1/5)", "equivalent_wavevectors": 4, "frequency_cm-1": 30, "speed_km_per_s": 3.7, "lifetime_ps": 78, "percent_of_heat": 3.5}, {"branch": 2, "at": "q = (1/11, 1/5, 0)", "equivalent_wavevectors": 4, "frequency_cm-1": 19, "speed_km_per_s": 2.1, "lifetime_ps": 190, "percent_of_heat": 2.9}, {"branch": 3, "at": "q = (1/11, 0, 1/5)", "equivalent_wavevectors": 4, "frequency_cm-1": 28, "speed_km_per_s": 3.5, "lifetime_ps": 73, "percent_of_heat": 2.8}, {"branch": 2, "at": "q = (1/11, 0, 1/5)", "equivalent_wavevectors": 4, "frequency_cm-1": 22, "speed_km_per_s": 3.0, "lifetime_ps": 90, "percent_of_heat": 2.5}, {"branch": 2, "at": "q = (1/11, 0, 0)", "equivalent_wavevectors": 2, "frequency_cm-1": 21, "speed_km_per_s": 3.2, "lifetime_ps": 130, "percent_of_heat": 2.4}, {"branch": 2, "at": "q = (1/11, 1/5, 1/5)", "equivalent_wavevectors": 8, "frequency_cm-1": 21, "speed_km_per_s": 1.9, "lifetime_ps": 110, "percent_of_heat": 2.2}], "heat_capacity_weighted_anharmonic_linewidth_percent_of_frequency": 0.78, "cubic_forces_at_classical_thermal_displacements_percent_of_harmonic": 15, "four_phonon_percent_of_heat_carrying_phonons_scattering": 9, "tunnelling_percent_of_conductivity": 2}, "structure": {"cell": {"a": 4.981, "b": 10.004, "c": 11.635}, "sites": [["Ge", "4c", 0.25, 0, 0.2373], ["Ge", "4d", 0.6909, 0.25, 0.25], ["As", "8e", 0.0814, 0.5897, 0.8751], ["S", "8e", 0.0743, 0.651, 0.3811]], "relaxed_in": "r²SCAN+rVV10", "starting_structure": "a guess, made by putting other elements into another crystal's structure, and relaxing or resizing it with learned potentials"}, "ground_state": {"method": "r²SCAN+rVV10", "program": "dft", "energy_above_hull_meV_per_atom": 0, "magnetic_order": "none"}, "notes_on_the_results": {"notes": ["The conductivity would be 11% higher without four-phonon scattering, and 3% lower in the relaxation-time approximation.", "Our own correction for the longest sound waves, which phono3py's mesh samples poorly, gives 13% of the conductivity.", "Tunnelling isn't calculated again for the mean values without four-phonon scattering, with one isotope of each element and in grains, but is held at 0.10 W/(m K).", "By the fitted force constants, the lowest optical mode at Γ is 30 cm⁻¹, moving the atoms mostly along b, with 45% of its kinetic energy on Ge (24% on Ge2 and 21% on Ge1), 31% on As and 24% on S; and the lowest mode of the waves that double the cell, at q = (0, 0, 1/2), is 18 cm⁻¹, with 42% of its kinetic energy on Ge (21% on Ge2 and 21% on Ge1), 40% on As and 18% on S. Under 40 cm⁻¹ the fit can be off by tens of cm⁻¹, and can hide a weak instability.", "A separate calculation of its harmonic spectrum, by frozen waves, found no imaginary mode at its own wavevectors."]}, "run_times": {"this_property": ["Drawing of randomly displaced supercells: 2 s on 4 vCPUs (Intel Xeon).", "r²SCAN+rVV10 single point, 62 runs: from 23 s (96 atoms, 4 k-points) to 2.2 min (120 atoms, 12 k-points) on 16 vCPUs, summing to 39 min.", "r²SCAN DFPT permittivity and Born charges with their ground state (24 atoms, 36 k-points, further k-points of its own for the field's response): 81 s on 16 vCPUs (AMD EPYC).", "phono3py and FourPhonon, phonon Boltzmann transport with three-phonon scattering and randomly sampled four-phonon processes, after a fit of force constants to given forces (24 atoms, 275 three-phonon q-points): 4.2 min on 16 vCPUs (Intel Xeon).", "Together these used 12 vCPU-hours."]}}